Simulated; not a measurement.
{"formula": "Ca5SnTe6", "space_group": "C2/m", "property": "effective masses", "method": {"name": "r²SCAN+rVV10 without spin–orbit coupling or phonons, as the bare bands' conductivity masses, averaged over each edge's carriers at 300 K", "program": "The DFT code and BoltzTraP2 26.3.1", "known_error": "In our tests against HSE06 with spin–orbit coupling, r²SCAN's mean masses were 8% off for the electrons of 12 semiconductors and 13% off for the holes of nine, which were mostly too light."}, "notes": ["A carrier's mass is the harmonic mean over directions.", "The distance to the next band is the least at one k-point, among the states within 0.1 eV of the edge.", "Spin–orbit coupling on its heavy atoms can change the masses markedly.", "Coordinates of k are in the reciprocal axes of the conventional cell.", "The remaining notes are on the crystal's structure and ground state.", "The gap in r²SCAN+rVV10 is typically 20 to 30% too narrow, by our tests."], "values": {"electron_mass_mₑ": 0.39, "electron_masses_by_direction_mₑ": {"at 6° from [101]": 0.38, "along b": 0.39, "at 6° from [10−1]": 0.41}, "electron_density_of_states_mass_mₑ": 0.95, "effective_density_of_conduction_states_at_300_K_per_cm3": 2.3e+19, "conduction_bottom_at": "zone-boundary point k = (0, 1, 0)", "distance_to_the_next_conduction_band_eV": 0.47, "hole_mass_mₑ": 1.5, "hole_masses_by_direction_mₑ": {"at 15° from the normal to the bc plane": 0.96, "along b": 1.8, "at 15° from c": 2.4}, "hole_density_of_states_mass_mₑ": 2.3, "effective_density_of_valence_states_at_300_K_per_cm3": 8.6e+19, "valence_top_at": "near k = (0.22, 0, 0.24)", "distance_to_the_next_valence_band_eV": 0.32}, "structure": {"cell": {"a": 7.788, "b": 13.488, "c": 7.787, "beta": 109.47}, "sites": [["Ca", "2a", 0, 0, 0], ["Ca", "4g", 0, 0.3348, 0], ["Ca", "4h", 0, 0.1671, 0.5], ["Sn", "2d", 0, 0.5, 0.5], ["Te", "4i", 0.2492, 0, 0.7496], ["Te", "8j", 0.2495, 0.1669, 0.2494]], "relaxed_in": "r²SCAN+rVV10", "starting_structure": "a calculated one from the Alexandria database"}, "ground_state": {"method": "r²SCAN+rVV10", "program": "dft", "energy_above_hull_meV_per_atom": 19, "magnetic_order": "none"}, "run_times": {"this_property": ["r²SCAN+rVV10 single point with band energies, 6 runs (12 atoms, 3×3×3 k-mesh): from 14 s (bands at 46 k-points) to 25 s (bands at 320 k-points) on 16 vCPUs (AMD EPYC), summing to 2.1 min.", "r²SCAN+rVV10 single point with band energies (12 atoms, 3×3×3 k-mesh, bands at 1 k-point): 11 s on 4 vCPUs (AMD EPYC).", "BoltzTraP2, band interpolation and Boltzmann transport (12 atoms, 6 bands, 800 irreducible k-points): 32 s on 4 vCPUs (AMD EPYC).", "Together these used 37 vCPU-minutes."]}}